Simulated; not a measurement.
{"formula": "TiV5C4", "space_group": "C2/m", "property": "Bader charges", "method": {"name": "r²SCAN, with Bader's analysis of the density", "program": "our DFT code", "known_error": "In our tests on over 100 crystals, our DFT code's and VASP's mean charges of an element differed by 0.01 e in the median, and by about 0.3 e at most, in perchlorates, where our DFT code's match a calculation with all the electrons."}, "notes": ["Sites are numbered by element in the order of the structure's list, and are given only where an element's atoms differ by 0.05 e or more.", "A Bader charge is not an oxidation state: in a salt it's usually smaller, and in an alloy it also counts how the atoms share the space.", "Our own script averages the atoms' charges, and gives any maximum of the density on a bond between two like atoms of a non-metal or metalloid to those atoms.", "Electrons between the atoms, as in an electride, count as an atom's unless the density has a maximum there."], "caution": "The crystal's structure or ground state is in some doubt; see the notes after the results.", "values": {"mean_charges_e": {"Ti": 1.72, "V": 1.12, "C": -1.83}, "charges_of_unlike_sites_e": {"V1": 1.2, "V2": 0.98, "V3": 1.22}, "mean_basin_volumes_Å3": {"Ti": 7.4, "V": 10.6, "C": 11.1}}, "structure": {"cell": {"a": 12.668, "b": 2.927, "c": 5.9, "beta": 106.3}, "sites": [["Ti", "2a", 0, 0, 0], ["V", "2c", 0, 0, 0.5], ["V", "4i", 0.3275, 0, 0.6727], ["V", "4i", 0.3371, 0, 0.1484], ["C", "4i", 0.1727, 0, 0.0942], ["C", "4i", 0.4925, 0, 0.7345]], "relaxed_in": "r²SCAN", "starting_structure": "a calculated one from the Alexandria database"}, "ground_state": {"method": "r²SCAN", "program": "our DFT code", "energy_above_hull_meV_per_atom": 80, "magnetic_order": "ferromagnetic", "kind_of_order_is_decided_in_this_method": false}, "notes_on_the_results": {"notes": ["The remaining notes are on the crystal's structure and ground state.", "The magnetic order is undecided, since the lowest states are too close to rank with confidence. DFT often gives a metal weak moments that the real one lacks, so this one's may not be real."]}, "run_times": {"this_property": ["Our DFT code, r²SCAN single point with Bader charges (10 atoms, 972 k-points, spin-polarised): 66 s on 16 vCPUs (AMD EPYC)."]}}